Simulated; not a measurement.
{"formula": "TlYTe2", "space_group": "R-3m", "property": "dielectric response", "method": {"name": "r²SCAN perturbation theory for the field, and r²SCAN+rVV10 finite displacements for the vibrations, at 0 K", "program": "dft", "known_error": "In our tests against measurements, in r²SCAN, electronic permittivities of main-group and closed-shell compounds were typically 4% too high (65 crystals), and static ones under 20 were 4% off (85, mostly measured at room temperature)."}, "notes": ["In our tests on crystals that have gaps under 1.5 eV and no Pb or Bi, the electronic permittivity was up to 40% off.", "The indices and the reflectance, at normal incidence, hold well below the gap and above the vibrations, and the polarisability is by Clausius and Mossotti's relation. A single permittivity is a mean over directions, and the single index and the reflectance follow from the mean electronic permittivity. The principal indices are listed lowest first, and the birefringence is their spread.", "Tensors have x along a and y in the plane of a and b, and a Born tensor is that of the atom at its site's listed position, with a row for each direction of the field.", "The listed frequencies are harmonic, at Γ and transverse, with each degenerate set given once. Stability away from Γ wasn't calculated.", "The values leave out spin–orbit coupling.", "The remaining notes are on the crystal's structure and ground state.", "Without spin–orbit coupling, a narrow gap in r²SCAN+rVV10 of a compound of Sb, Te, Hg or Tl can be too wide as well as too narrow.", "With spin–orbit coupling a gap in r²SCAN+rVV10 is usually too narrow, so it needn't be nearer the real one than the gap without."], "structure": {"cell": {"a": 4.414, "c": 24.259}, "sites": [["Tl", "3a", 0, 0, 0], ["Y", "3b", 0, 0, 0.5], ["Te", "6c", 0, 0, 0.2386]], "relaxed_in": "r²SCAN+rVV10", "starting_structure": "a calculated one from the Materials Project"}, "values": {"static_permittivity": 19.7, "electronic_permittivity": 8.89, "ionic_permittivity": 10.8, "refractive_index": 2.98, "principal_refractive_indices": [2.949, 2.949, 3.045], "birefringence": 0.095, "reflectance_below_the_gap": 0.248, "electronic_polarisability_Å3_per_formula_unit": 23.6, "static_permittivity_tensor": [[18.7, 0, 0], [0, 18.7, 0], [0, 0, 21.7]], "electronic_permittivity_tensor": [[8.7, 0, 0], [0, 8.7, 0], [0, 0, 9.27]], "born_charges_e": [{"site": "Tl", "mean": 2.25, "tensor": [[1.77, 0, 0], [0, 1.77, 0], [0, 0, 3.2]]}, {"site": "Y", "mean": 3.65, "tensor": [[4.17, 0, 0], [0, 4.17, 0], [0, 0, 2.63]]}, {"site": "Te", "mean": -2.95, "tensor": [[-2.97, 0, 0], [0, -2.97, 0], [0, 0, -2.92]]}], "infrared_active_frequencies_cm-1": [46, 64, 130, 178], "permittivity_that_each_adds": [2.0, 3.6, 4.7, 0.53], "other_optical_frequencies_cm-1": [95, 119], "highest_polar_longitudinal_frequency_cm-1": 195}, "ground_state": {"method": "r²SCAN+rVV10", "program": "dft", "energy_above_hull_meV_per_atom": 0, "magnetic_order": "none"}, "notes_on_the_results": {"notes": ["Of the 10.8 that the ions add to the mean permittivity, 4.70 comes from the vibration at 130 cm⁻¹ (kinetic energy 72% Y and 28% Te), 3.60 from that at 64 cm⁻¹ (61% Tl and 36% Te) and 2.00 from that at 46 cm⁻¹ (63% Tl, 25% Te and 12% Y). The polar vibrations' mean frequency, weighted by what each adds and taken over inverse squares, is 71 cm⁻¹.", "The lowest optical vibration's kinetic energy is 63% Tl, 25% Te and 12% Y, and the highest one's 81% Y and 17% Te.", "The structure's symmetry forbids piezoelectricity."]}, "run_times": {"this_property": ["r²SCAN+rVV10 finite-difference Γ-point phonons with their ground state (4 atoms, 108 k-points): 12 s on 16 vCPUs (AMD EPYC).", "r²SCAN DFPT permittivity and Born charges with their ground state (4 atoms, 108 k-points, further k-points of its own for the field's response): 50 s on 4 vCPUs (AMD EPYC).", "Together these used 6.5 vCPU-minutes."]}}